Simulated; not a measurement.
{"formula": "La8Ir5Pt", "space_group": "I-4", "property": "orbital make-up of the electronic states", "method": {"name": "r²SCAN, with Löwdin's projections of the states", "program": "our DFT code", "known_error": "In our tests on 61 crystals, our DFT code and VASP agreed within 0.05 eV on a centre and 1 point on a share nine times in ten, but another choice of orbitals often changes a share by 10 to 60% of itself, and typically moves a centre by 0.1 eV, or by 0.3 for an early metal's d and 0.7 for a metal's p."}, "notes": ["Our DFT code projects the states on free atoms' orbitals, made orthogonal by Löwdin's method, and our own script averages over energy, so counts and shares are approximate.", "A shell's centre is the mean energy of the middle 80% of its filled states, over all its element's atoms, and its marks are the means around their 10% and 90% points. Its count includes its share of the bonds, so a formally empty shell has one too.", "Energies are from the Fermi level, and states are counted down to −12 eV, or −17 for La 5d. A shell may have gaps between its marks, so its centre is a mean and needn't be a level. Weight in a distant band can pull a mark far out, and the centre too.", "Densities of states are of both spins, and are converged to about 5%, except beside narrow peaks and in dips. Those at the Fermi level are averaged over about 0.1 eV, so beside a steep edge they take in its tail.", "The rest of the states lies in shells that aren't named, such as most elements' outer s, or in no orbital, as between the atoms. Most metals' empty p shells aren't projected on, so their neighbours' counts and shares take in part of that weight.", "The d shell of La is wide enough to take in part of the neighbours' states, so its weight in the filled states and at the Fermi level can be too high.", "The f shell of La is empty in the free atom, so its count is mixed in from other states, and its weight in the filled states and at the Fermi level depends much on the projection.", "These states are calculated without spin–orbit coupling, which would split Ir 5d and Pt 5d."], "values": {"filled_shells": {"La 5d": {"electrons_per_atom": 2.1, "centre_eV": -2.48, "lower_mark_eV": -3.7, "upper_mark_eV": -0.3}, "La 4f": {"electrons_per_atom": 0.2, "centre_eV": -2.06, "lower_mark_eV": -3.2, "upper_mark_eV": -0.5}, "Ir 5d": {"electrons_per_atom": 8.1, "centre_eV": -2.27, "lower_mark_eV": -3.2, "upper_mark_eV": -1.7}, "Pt 5d": {"electrons_per_atom": 9.0, "centre_eV": -3.38, "lower_mark_eV": -3.8, "upper_mark_eV": -2.4}}, "states_at_the_fermi_level_per_eV_per_atom": 0.5, "mean_states_per_eV_per_atom_in_ranges_from_the_fermi_level": {"−1.5 to 0 eV": 0.33, "−0.3 to 0 eV": 0.64, "0 to 0.3 eV": 0.25, "0 to 1.5 eV": 0.89}, "shares_at_the_fermi_level_percent": {"La 5d": 57, "Ir 5d": 12, "La 4f": 6, "Pt 5d": 1, "the rest": 23}, "states_at_the_fermi_level_per_eV_per_atom_of_its_element": {"La 5d": 0.5, "La 4f": 0.054, "Ir 5d": 0.17, "Pt 5d": 0.079}}, "structure": {"cell": {"a": 9.049, "c": 8.961}, "sites": [["La", "8g", 0.0559, 0.3045, 0.9296], ["La", "8g", 0.0592, 0.1883, 0.3209], ["Ir", "2a", 0, 0, 0], ["Ir", "8g", 0.1287, 0.2478, 0.6244], ["Pt", "2c", 0, 0.5, 0.25]], "relaxed_in": "r²SCAN", "starting_structure": "a calculated one from the Alexandria database"}, "ground_state": {"method": "r²SCAN", "program": "our DFT code", "energy_above_hull_meV_per_atom": 0, "magnetic_order": "none"}, "notes_on_the_results": {"notes": ["Within 1.5 eV of the Fermi level the density of states, per eV and atom and averaged over about 0.1 eV, is highest (1.38) at the upper end of that range. Unaveraged, it is under 0.002, as in a gap or a very light band, from about −1.56 to −0.96 eV."]}, "run_times": {"this_property": ["Our DFT code, r²SCAN single point with density of states (14 atoms, 6×6×6 k-mesh, 11×11×11 k-mesh for the density of states): 2.2 min on 16 vCPUs (AMD EPYC)."]}}